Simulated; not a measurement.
{"material": "Cu(001) on BaF₂(110) (fluorite structure)", "family": "metal films on oxides and halides", "design": {"metal": "Cu(001)", "substrate": "BaF2(110)"}, "interface": "Cu(001) on BaF₂(110) (fluorite structure)", "metal_structure": "fcc", "model": "A clean film on a clean face, at 0 K. It is strained to a common cell with at least six of its atoms to a layer, and never to a smaller one or a multiple of that, even where the two lattices match, so it usually meets the face at many different sites. The work of adhesion is the work to part them, or twice the metal's surface energy if that is less. The contact angle follows from it by the Young–Dupré equation.", "method": "r²SCAN+rVV10 with PAW at 450 eV, in the DFT code. The learned potential PET-MAD searched for the face's reconstruction and the film's placing, and DFT relaxed the lowest that it found, with the ceramic's lower half held and the film's outer layers rigid. There is no dipole correction. Each material's crystal and surface energy, and an insulator's band edges, were calculated once beforehand, and aren't among this design's timed runs.", "check_against_measurements": {"summary": "The work of adhesion was compared with published wetting, mostly read at second hand (Harding 1970, Ogino 1973, Li 1992, Gladkikh 2015, and others). Nearly all is of liquid drops, whose works were divided by 0.78, the median ratio of the liquids' measured tensions to the calculated surface energies. On 46 pairs, changes were 0.73 J/m² off, against 0.84 for predicting none, but changes of substrate alone were no better than predicting none, and Fe, Co and Ni on silica came out about 1 J/m² too low. So the least change is supported only for a change of metal. A single contact angle, fitted to all pairs, does better, at 0.60. Pairs that reacted in the laboratory were left out, though some are allowed here, such as Ti on MgO. The angle was not scored, and the height and the barrier are unchecked. Three pairs that were found later, on Y₂O₃ and BaTiO₃, were missed by 0.4 to 0.6 J/m², and leave those figures nearly as they are. Only 16 of the listed crystals were compared, so the rest are unchecked, as are films of Sb, Bi and compounds.", "properties": {"work of adhesion": {"bar": "missed, with an error in a change of 0.73 J/m² where at most 0.45 was allowed, and 73% of signs right where 80% were needed", "least_change_taken_as_resolved": "0.8 J/m²"}}, "failed": {"a work of adhesion's change between two substrates": "an error in a change of 0.68 J/m², against a bar of 0.45 and 0.60 for predicting no change"}}, "known_limit": "The work to part is the strained film's, while the metal's surface energy is the unstrained one. The contact angle, the cap on the work of adhesion and any interface energy therefore mix the two, and may be biased where the strain changes the film's area by over 5%, as it does in this cell. The size of that bias wasn't calculated.", "work_of_adhesion_J_per_m2": 0.37, "work_to_part_J_per_m2": 0.37, "work_to_part_before_sides_relax_J_per_m2": 0.62, "work_to_part_by_PET_MAD_J_per_m2": 0.27, "given_back_as_sides_relax_J_per_m2": {"film": 0.17, "ceramic": 0.09}, "contact_angle_degrees": 145, "metal_surface_energy_J_per_m2": 2.02, "ceramic_surface_energy_mean_of_both_faces_J_per_m2": 0.6, "first_layer_above_highest_ceramic_atom_angstrom": 2.44, "first_layer_to_nearest_ceramic_atom": {"Cu–F": {"least_angstrom": 2.2, "mean_angstrom": 3.09, "film_atoms": 9, "film_atoms_near_the_least": 2, "near_means_within_angstrom": 0.35}, "Cu–Ba": {"least_angstrom": 3.08, "mean_angstrom": 3.59, "film_atoms": 9, "film_atoms_near_the_least": 3, "near_means_within_angstrom": 0.35}}, "in_the_top_angstrom_of_a_cell_of_the_bare_face": "2 F and 1 Ba", "area_angstrom2": 53.7, "film_principal_strains": [-0.001, -0.0581], "angle_as_laid_between_film_shortest_in_plane_bond_and_face_shortest_repeat_degrees": 35.3, "k_mesh": [4, 4, 1], "electron_barrier_with_HSE06_edges_eV": 3.59, "ceramic_HSE06_gap_on_its_mesh_eV": 8.87, "barrier_range_over_the_middle_atoms_eV": 0.48, "barrier_definition": "The bulk's HSE06 conduction edge, lined up on the electrostatic potential at the slab's middle atoms, less the slab's r²SCAN+rVV10 Fermi level. The range is the span of those atoms' line-ups. That span is between single sites of a thin, relaxed slab, and isn't the mean's error. In 173 test designs the innermost atoms alone moved the mean by at most about 0.25 eV.", "bulk_HSE06_and_r2SCAN_edges_seconds_on_16_CPUs": 5, "structure_relaxed_by_PET_MAD": {"cell_angstrom": [[4.357, 6.162, 0.0], [-4.357, 6.162, 0.0], [0.0, 0.0, 25.817]], "elements": ["F", "F", "Ba", "Ba", "F", "F", "F", "F", "Ba", "Ba", "F", "F", "F", "F", "Ba", "Ba", "F", "F", "F", "F", "Ba", "Ba", "F", "F", "Cu", "Cu", "Cu", "Cu", "Cu", "Cu", "Cu", "Cu", "Cu", "Cu", "Cu", "Cu", "Cu", "Cu", "Cu", "Cu", "Cu", "Cu", "Cu", "Cu", "Cu", "Cu", "Cu", "Cu", "Cu", "Cu", "Cu", "Cu", "Cu", "Cu", "Cu", "Cu", "Cu", "Cu", "Cu", "Cu"], "positions_angstrom": [[-2.178, 7.587, 5.513], [2.179, 7.587, 5.513], [4.356, 6.162, 5.547], [-0.001, 6.162, 5.547], [2.181, 4.732, 5.5], [-2.176, 4.732, 5.5], [-0.0, 4.621, 7.596], [0.0, 10.783, 7.596], [2.178, 3.081, 7.596], [-2.178, 3.081, 7.596], [0.0, 1.54, 7.596], [-0.0, 7.702, 7.596], [-2.123, 7.693, 9.822], [2.124, 7.699, 9.833], [0.0, 0.026, 9.847], [0.002, 6.143, 9.854], [2.22, 4.644, 9.811], [-2.217, 4.636, 9.83], [0.007, 4.531, 11.89], [-0.021, 10.84, 12.315], [2.153, 3.098, 11.867], [2.215, 9.254, 11.894], [0.007, 1.663, 11.842], [0.019, 7.714, 12.401], [-0.024, 11.336, 14.368], [1.322, 13.38, 14.724], [-0.982, 14.144, 14.843], [-2.971, 15.597, 14.959], [2.789, 15.39, 14.908], [0.481, 16.179, 14.837], [-1.514, 17.63, 14.797], [-2.36, 12.019, 14.82], [-0.027, 19.663, 14.482], [-0.124, 9.246, 16.768], [1.305, 11.319, 16.625], [-0.646, 12.564, 16.607], [-2.718, 13.804, 16.59], [2.841, 13.383, 16.594], [0.805, 14.652, 16.703], [-1.221, 15.918, 16.652], [2.234, 16.746, 16.751], [0.213, 17.974, 16.572], [-0.421, 10.89, 18.537], [1.031, 12.944, 18.537], [-0.905, 14.314, 18.537], [-2.842, 15.683, 18.537], [2.483, 14.998, 18.537], [0.547, 16.367, 18.537], [-1.389, 17.737, 18.537], [-2.358, 12.26, 18.537], [0.063, 19.79, 18.537], [-0.179, 9.179, 20.317], [1.273, 11.233, 20.317], [-0.663, 12.602, 20.317], [-2.6, 13.971, 20.317], [2.726, 13.287, 20.317], [0.789, 14.656, 20.317], [-1.147, 16.025, 20.317], [2.241, 16.71, 20.317], [0.305, 18.079, 20.317]]}, "structure_relaxed_by_DFT": {"cell_angstrom": [[4.357, 6.162, 0.0], [-4.357, 6.162, 0.0], [0.0, 0.0, 25.817]], "elements": ["F", "F", "Ba", "Ba", "F", "F", "F", "F", "Ba", "Ba", "F", "F", "F", "F", "Ba", "Ba", "F", "F", "F", "F", "Ba", "Ba", "F", "F", "Cu", "Cu", "Cu", "Cu", "Cu", "Cu", "Cu", "Cu", "Cu", "Cu", "Cu", "Cu", "Cu", "Cu", "Cu", "Cu", "Cu", "Cu", "Cu", "Cu", "Cu", "Cu", "Cu", "Cu", "Cu", "Cu", "Cu", "Cu", "Cu", "Cu", "Cu", "Cu", "Cu", "Cu", "Cu", "Cu"], "positions_angstrom": [[-2.178, 7.587, 5.513], [2.179, 7.587, 5.513], [4.356, 6.162, 5.547], [-0.001, 6.162, 5.547], [2.181, 4.732, 5.5], [-2.176, 4.732, 5.5], [0.0, 4.621, 7.596], [0.0, 10.783, 7.596], [2.178, 3.081, 7.596], [-2.178, 3.081, 7.596], [0.0, 1.54, 7.596], [0.0, 7.702, 7.596], [-2.122, 7.696, 9.802], [2.123, 7.704, 9.812], [-0.0, 0.02, 9.862], [0.002, 6.151, 9.876], [2.222, 4.639, 9.794], [-2.224, 4.633, 9.809], [0.004, 4.515, 11.834], [-0.02, 10.831, 12.223], [2.165, 3.09, 11.862], [2.2, 9.254, 11.887], [0.003, 1.672, 11.798], [0.012, 7.708, 12.299], [-0.046, 11.314, 14.373], [1.302, 13.346, 14.703], [-0.974, 14.168, 14.826], [-2.962, 15.6, 14.93], [2.759, 15.353, 14.888], [0.49, 16.206, 14.829], [-1.506, 17.636, 14.775], [-2.356, 12.045, 14.802], [-0.015, 19.67, 14.508], [-0.132, 9.23, 16.725], [1.294, 11.304, 16.597], [-0.647, 12.574, 16.586], [-2.69, 13.83, 16.579], [2.815, 13.362, 16.578], [0.806, 14.651, 16.67], [-1.209, 15.94, 16.629], [2.236, 16.742, 16.713], [0.23, 17.998, 16.553], [-0.422, 10.884, 18.501], [1.03, 12.938, 18.501], [-0.906, 14.307, 18.501], [-2.843, 15.677, 18.501], [2.482, 14.992, 18.501], [0.546, 16.361, 18.501], [-1.391, 17.73, 18.501], [-2.359, 12.254, 18.501], [0.062, 19.784, 18.501], [-0.18, 9.173, 20.282], [1.272, 11.227, 20.282], [-0.664, 12.596, 20.282], [-2.601, 13.965, 20.282], [2.724, 13.28, 20.282], [0.788, 14.65, 20.282], [-1.149, 16.019, 20.282], [2.24, 16.704, 20.282], [0.304, 18.073, 20.282]]}, "notes_on_the_results": {"warnings": ["The ceramic's top, from which the height is taken, is at its highest F, and 0.38 Å above the bare face's. Of the atoms in its outer 1 Å, 2 of 4 F have risen by 0.32 to 0.38 Å and 1 of 4 F has sunk by 0.11 Å. The rest have kept their heights within 0.1 Å."]}, "run_times": ["search of a film's placings with PET-MAD (60 atoms): 57 s on 16 vCPUs (AMD EPYC).", "r²SCAN+rVV10 relaxation of a slab, 5 runs (24 to 60 atoms): 27 to 298 s each on 16 vCPUs (AMD EPYC).", "r²SCAN+rVV10 levels of a slab (60 atoms): 78 s on 16 vCPUs (Intel Xeon)."]}